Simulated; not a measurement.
{"formula": "Pd6Ga2Sb", "space_group": "P-62m", "property": "Bader charges", "method": {"name": "r²SCAN, with Bader's analysis of the density", "program": "our DFT code", "known_error": "In our tests on over 100 crystals, our DFT code's and VASP's mean charges of an element differed by 0.01 e in the median, and by about 0.3 e at most, in perchlorates, where our DFT code's match a calculation with all the electrons."}, "notes": ["Sites are numbered by element in the order of the structure's list, and are given only where an element's atoms differ by 0.05 e or more.", "A Bader charge is not an oxidation state: in a salt it's usually smaller, and in an alloy it also counts how the atoms share the space.", "Our own script averages the atoms' charges, and gives any maximum of the density on a bond between two like atoms of a non-metal or metalloid to those atoms.", "Electrons between the atoms, as in an electride, count as an atom's unless the density has a maximum there.", "The values leave out spin–orbit coupling."], "values": {"mean_charges_e": {"Pd": -0.3, "Ga": 0.6, "Sb": 0.61}, "charges_of_unlike_sites_e": {"Pd1": -0.35, "Pd2": -0.25}, "mean_basin_volumes_Å3": {"Pd": 16.9, "Ga": 12.5, "Sb": 16.1}}, "structure": {"cell": {"a": 7.005, "c": 3.35}, "sites": [["Pd", "3f", 0.2911, 0, 0], ["Pd", "3g", 0.6125, 0, 0.5], ["Ga", "2c", "1/3", "2/3", 0], ["Sb", "1b", 0, 0, 0.5]], "relaxed_in": "r²SCAN", "starting_structure": "a calculated one from the Alexandria database"}, "ground_state": {"method": "r²SCAN", "program": "our DFT code", "energy_above_hull_meV_per_atom": 54, "magnetic_order": "none"}, "run_times": {"this_property": ["Our DFT code, r²SCAN single point with Bader charges (9 atoms, 735 k-points): 36 s on 4 vCPUs (AMD EPYC)."]}}